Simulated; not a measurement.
{"formula": "ZnSe", "space_group": "R3m", "property": "surface energy and band edges", "of": {"face": "(1 0 -1 1)", "terminations": ["half a plane of Zn, with Se at 0.62 Å, Zn at 0.77 Å and Se at 1.20 Å beneath it as cut", "half a plane of Zn, with Se at 0.14 Å, Zn at 0.77 Å, Se at 0.91 Å and Zn at 1.35 Å beneath it as cut"]}, "method": {"name": "r²SCAN on a slab", "program": "dft"}, "notes": ["The cut leaves half of one plane on each side, and a face that ends in a whole plane can have very different values.", "The cut breaks 8.9 Zn–Se (2.45 Å) bonds per nm², for the two new faces together.", "The slab's two sides differ, so its energy and stress are their means, and any pair of numbers is in the order of the terminations.", "The slab is bare and stoichiometric. A learned potential (PET-OMat) chose its cut.", "The remaining notes are on the crystal's structure and ground state.", "The gap in r²SCAN is typically 20 to 30% too narrow, by our tests."], "caution": "Some of these results are doubtful; see the notes after them.", "structure": {"cell": {"a": 4.004, "c": 58.965}, "sites": [["Zn", "3a", 0, 0, 0], ["Zn", "3a", 0, 0, 0.1112], ["Zn", "3a", 0, 0, 0.2224], ["Zn", "3a", 0, 0, 0.3889], ["Zn", "3a", 0, 0, 0.6112], ["Zn", "3a", 0, 0, 0.8334], ["Se", "3a", 0, 0, 0.0416], ["Se", "3a", 0, 0, 0.1528], ["Se", "3a", 0, 0, 0.264], ["Se", "3a", 0, 0, 0.4306], ["Se", "3a", 0, 0, 0.6528], ["Se", "3a", 0, 0, 0.8751]], "relaxed_in": "r²SCAN", "starting_structure": "a calculated one from the Alexandria database", "slab": {"atoms": 120, "thickness_A": 17.3, "surface_cell": {"a": 8.01, "b": 19.79, "gamma": 95.8}}}, "values": {"mean_surface_energy_J_per_m2": null, "ionisation_energy_eV": null, "electron_affinity_eV": null}, "ground_state": {"method": "r²SCAN", "program": "dft", "energy_above_hull_meV_per_atom": 0, "magnetic_order": "none"}, "notes_on_the_results": {"notes": ["As cut, the slab has an electric field inside, from a polar cut or from charge that passes between its sides, and it wasn't relaxed. Another termination of this face needn't have one. Such a field tilts a slab's levels, and makes its energy depend on its thickness. So its figures are unreliable, and none is given as a value."], "on_the_method": {"known_error": "None applies, since it gives no value."}}, "run_times": {"this_property": ["The learned potential PET-OMat, first guess at the structure, which DFT may not use (12 atoms): 9 s on 4 vCPUs (AMD EPYC).", "The learned potential PET-OMat, screening and relaxations of candidate slabs, 5 runs (at most 128 atoms): from 52 s (1 face) to 6.6 min (16 faces) on 16 vCPUs, summing to 12 min.", "r²SCAN relaxation in a fixed cell, 2 runs (3 k-points, cell with vacuum, 4 steps): 60 s (72 atoms) and 90 s (108 atoms) on 16 vCPUs (AMD EPYC).", "r²SCAN single point, 23 runs: from 16 s (24 atoms, 42 k-points) to 16 min (108 atoms, 24 k-points, cell with vacuum) on 16 vCPUs (AMD EPYC), summing to 1.8 h.", "r²SCAN single point, 5 runs (12 atoms): from 16 s (39 k-points) to 30 s (78 k-points) on 4 vCPUs (AMD EPYC), summing to 2.0 min.", "r²SCAN single point with band energies (108 atoms, 6 k-points, bands at 11 k-points, cell with vacuum): 4.0 min on 16 vCPUs (AMD EPYC).", "r²SCAN single point with band energies, 2 runs (12 atoms, bands at 1 k-point): 9 s (25 k-points) and 10 s (49 k-points) on 4 vCPUs (AMD EPYC).", "HSE06 single point, 2 runs: 25 s (12 atoms, 49 k-points) and 2.8 min (72 atoms, 2 k-points, cell with vacuum) on 16 vCPUs (AMD EPYC).", "Together these used 34 vCPU-hours.", "These runs were for 8 cuts of its faces together."]}}